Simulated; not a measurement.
{"formula": "SrRhCuH6", "space_group": "P312", "property": "spin–orbit splittings at the band edges", "method": {"name": "r²SCAN with spin–orbit coupling", "program": "dft", "known_error": "In our tests on 11 semiconductors with no atom heavier than tellurium, r²SCAN's split-off energies were typically 5% under the measured ones (in Carrier and Wei, arXiv:cond-mat/0403409), while its gaps are usually too narrow, and its spin splittings have had only one test against measurement (Sakano et al., arXiv:1205.3005)."}, "notes": ["The bands, and so the gap, were made self-consistent with spin–orbit coupling, with no atom moved.", "Coordinates of k are in the reciprocal axes of the conventional cell."], "caution": "The crystal's structure or ground state is in some doubt; see the notes after the results.", "values": {"r²SCAN_gap_without_the_coupling_eV": 0.33, "r²SCAN_gap_with_the_coupling_eV": 0.3, "valence_top_at": "near k = (0, 0, 0.4)", "conduction_bottom_at": "near k = (0.33, 0.33, 0.44)", "valence_spin_splitting_meV": 37, "conduction_spin_splitting_meV": 33}, "structure": {"cell": {"a": 4.75, "c": 4.766}, "sites": [["Sr", "1a", 0, 0, 0], ["Rh", "1d", "1/3", "2/3", 0.5], ["Cu", "1f", "2/3", "1/3", 0.5], ["H", "6l", 0.0176, 0.4105, 0.3018]], "relaxed_in": "r²SCAN", "starting_structure": "a calculated one from the Alexandria database"}, "ground_state": {"method": "r²SCAN", "program": "dft", "energy_above_hull_meV_per_atom": 63, "magnetic_order": "none"}, "notes_on_the_results": {"notes": ["Without the coupling, neither edge is a threefold level that lies clear of the other bands, so no split-off energy is given.", "Spins at the valence edge: the band's two branches lie 37 meV apart. The edge lies 0.137 Å⁻¹ from A, where time reversal makes them meet, and 67 meV higher than the band there. That is more than the splitting, so the edge has been moved by something else, and no linear coefficient describes it. Close to A the band's branches part by 2αk, with α of 0.99 eV Å along [0 0 1] and next to nothing across it, which doesn't count as the edge's.", "Spins at the conduction edge: the band's two branches lie 33 meV apart, with their spins along [0 0 1]. The edge is a valley away from the k-points at which time reversal makes them meet, so it has no linear coefficient. Of such points the band comes nearest to the edge at L, 348 meV higher, near which its branches part by 2αk, with α of 0.08 eV Å across [0 3 −1] and under 0.05 along it.", "The remaining notes are on the crystal's structure and ground state.", "In r²SCAN, a gap as narrow as this crystal's is often half the real one, or less."]}, "run_times": {"this_property": ["r²SCAN+SOC single point with band energies (9 atoms, 6×6×6 k-mesh, with a search for the band edges over many further k-points): 8 s on 16 vCPUs (Intel Xeon)."]}}